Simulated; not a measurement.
{"formula": "Na2WO4", "space_group": "Fd-3m", "property": "band gap", "method": {"name": "HSE06, without phonons or spin–orbit coupling, but for the values that name the coupling", "program": "dft"}, "notes": ["The change that spin–orbit coupling makes to the gap is from HSE06 made self-consistent with it."], "caution": "The crystal's structure or ground state is in some doubt; see the notes after the results.", "values": {"band_gap_eV": 6.76, "gap_type": "direct", "valence_top_at": "Γ", "conduction_bottom_at": "Γ", "least_direct_gap_eV": 6.76, "band_gap_with_spin_orbit_eV": 6.75, "least_direct_gap_with_spin_orbit_eV": 6.75}, "structure": {"origin_choice": 2, "cell": {"a": 9.089}, "sites": [["Na", "16c", 0, 0, 0], ["W", "8b", 0.375, 0.375, 0.375], ["O", "32e", 0.2617, 0.2617, 0.2617]], "relaxed_in": "r²SCAN", "starting_structure": "a measured one from the Crystallography Open Database"}, "ground_state": {"method": "r²SCAN", "program": "dft", "energy_above_hull_meV_per_atom": 0, "band_gap_eV": 5.71, "band_gap_with_spin_orbit_eV": 5.68, "magnetic_order": "none"}, "notes_on_the_results": {"notes": ["The remaining notes are on the crystal's structure and ground state.", "Learned potentials relaxed some other structures of this formula and put them higher, and DFT didn't calculate them, so one may still be lower."], "on_the_method": {"known_error": "In our tests on 35 oxides of early transition metals to which it gave over 4 eV, HSE06's gap was always wider than the measured one, mostly an edge of absorption, by 1.0 eV on average."}}, "run_times": {"this_property": ["HSE06 single point with band energies (14 atoms, 3×3×3 k-mesh, bands at 4 k-points): 10 s on 16 vCPUs (AMD EPYC).", "HSE06 single point (14 atoms, 3×3×3 k-mesh): 6 s on 16 vCPUs (AMD EPYC).", "HSE06+SOC single point (14 atoms, 3×3×3 k-mesh): 25 s on 16 vCPUs (AMD EPYC).", "Together these used 11 vCPU-minutes."]}}